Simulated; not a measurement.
{"material": "amorphous Zn₄₇In₂₉Sn₁₇Ga₇ oxide", "family": "amorphous oxide semiconductors", "design": {"base": "Zn", "second": "Sn", "second_percent": 17, "third": "Ga", "third_percent": 7, "fourth": "In", "fourth_percent": 29}, "nominal_atomic_percent": {"Ga": 2.98, "In": 12.34, "O": 57.45, "Sn": 7.23, "Zn": 20.0}, "method": "One cell of this glass, which learned potentials quenched from the melt and DFT then relaxed. One cell's values scatter about the glass's. Springs kept the hot anions from pairing. So fast a quench leaves more disorder than a real glass has, and the composition may really crystallise or unmix. VASP then calculated the cells in r²SCAN+rVV10 at one k-point, without spin. A cell counts as relaxed if no force is over 0.15 eV/Å. A learned potential proposes how the ions follow a strain or a field, and directions in which it slides are pinned. That can leave one cell's modulus a fifth too high. The moduli are Voigt's averages, an upper bound. Neighbours are counted within 1.32 times the cation's usual distance to its three nearest anions, and their means are over the cations. The mean bond length averages each kind of bond's median. The formation energy is from the elements' crystals and molecules, whose runs had their own cutoff and k-meshes, with no correction. The electrons' responses are plain r²SCAN's. ε∞ is from our DFT code, by perturbation theory on a 3×3×3 mesh, with the cells as VASP had relaxed them. The ions' part of κ is VASP's, with Born charges from a finite field at one k-point. The spectrum is VASP's, of independent electrons on a 3×3×3 mesh, with the empty bands raised by HSE06's shift. Tauc's line is fitted where α is 30,000 to 200,000 per cm, and no gap is given where it ends well below the cells' lowest transitions. The index is at 633 nm, from our DFT code's ε∞, with that spectrum's dispersion.", "check_against_measurements": {"summary": "Against measurements on dense films and bulk glasses of oxides and oxynitrides, this method's mean error, and its root-mean-square error in a change, were: density 1% low and 5% (45 cases); Young's modulus 18% low and 21% (29 cases); index 1% high and 3% (34 cases); dielectric constant κ 3% low and 37% (76 cases); Tauc gap 13% low and 23% (31 cases, and 1 with no value). Over amorphous materials of all sorts, they were 1% high and 2% for 50 bond lengths, and 1% high and 13% for 53 coordination numbers. No formation energy or thermal conductivity was compared. Those cases had ε∞ from VASP's finite field at one k-point, so the index and κ with our DFT code's ε∞ haven't been compared with measurements.", "properties": {"density": {"bar": "met", "least_change_taken_as_resolved": "12%"}, "Young's modulus": {"bar": "missed, with an error in a change of 21% (23% among films), against a bar of 11% and 64% for predicting no change", "least_change_taken_as_resolved": "26%"}, "refractive index": {"bar": "missed, with an error in a change of 4.1% among films, against a bar of 3.5% and 19% for predicting no change", "least_change_taken_as_resolved": "7%"}, "dielectric constant κ": {"bar": "missed, with an error in a change of 37% (45% among films), against a bar of 15% and 90% for predicting no change", "least_change_taken_as_resolved": "57%"}, "mean bond length": {"bar": "missed, with an error in a change of 2.7% among films, against a bar of 2% and 22% for predicting no change", "least_change_taken_as_resolved": "4%"}, "mean coordination number": {"bar": "missed, with an error in a change of 13% (15% among films), against a bar of 10% and 69% for predicting no change", "least_change_taken_as_resolved": "17%"}}}, "atoms_in_the_cell": {"Ga": 3, "In": 13, "O": 58, "Sn": 7, "Zn": 20}, "density_g_per_cm3": 6.245, "youngs_modulus_gpa": 106.364, "mean_coordination": 4.93, "mean_bond_length_angstrom": 2.054, "formation_energy_ev_per_atom": -1.715, "static_dielectric_constant": 13.929, "refractive_index": 2.151, "bulk_modulus_gpa": 104.354, "shear_modulus_gpa": 39.983, "electronic_dielectric_constant": 4.337, "hse06_gap_between_levels_at_gamma_ev": 2.203, "failures": [], "structure_from_the_learned_potential": {"cubic_cell_side_angstrom": 10.844, "positions_angstrom": {"Ga": [[8.974, 0.261, 10.161], [4.521, 3.258, 1.755], [4.785, 0.949, 5.087]], "In": [[7.144, 7.502, 8.923], [4.091, 7.844, 10.415], [9.886, 6.608, 1.637], [9.866, 3.167, 0.53], [0.795, 5.394, 9.566], [0.19, 2.047, 7.893], [7.824, 1.311, 7.071], [7.118, 6.458, 3.964], [10.181, 4.302, 3.687], [1.549, 1.38, 2.442], [7.128, 3.041, 4.175], [3.935, 4.859, 9.15], [9.432, 6.851, 6.647]], "O": [[7.822, 9.675, 10.345], [1.696, 1.169, 9.164], [6.492, 1.594, 5.473], [0.467, 9.32, 8.676], [0.924, 2.76, 4.039], [5.587, 0.941, 0.154], [8.867, 10.728, 5.66], [5.456, 8.656, 8.767], [7.907, 10.719, 2.223], [0.875, 7.012, 2.71], [2.65, 6.607, 9.143], [0.647, 8.453, 6.11], [9.066, 2.485, 3.556], [4.544, 0.021, 3.433], [2.347, 4.407, 10.597], [4.023, 2.735, 8.828], [5.428, 6.186, 9.979], [3.582, 0.251, 6.432], [0.102, 4.593, 1.678], [9.083, 8.413, 2.17], [3.883, 2.58, 5.207], [8.622, 5.468, 2.834], [4.726, 5.218, 7.295], [2.878, 9.258, 9.454], [7.549, 7.218, 0.256], [10.668, 6.904, 10.597], [7.108, 3.194, 8.237], [4.869, 6.932, 4.466], [9.529, 2.527, 6.373], [5.277, 9.224, 0.793], [7.099, 4.758, 5.197], [6.008, 2.569, 2.554], [8.132, 7.658, 5.303], [2.674, 8.888, 4.057], [1.695, 3.417, 7.385], [3.337, 4.408, 2.608], [10.384, 3.673, 9.3], [10.483, 5.588, 5.269], [5.751, 9.731, 5.625], [2.229, 10.24, 1.276], [2.364, 5.62, 5.154], [3.303, 1.902, 1.362], [8.349, 4.587, 0.004], [3.354, 8.206, 6.712], [0.432, 6.348, 7.741], [0.58, 1.819, 0.683], [10.363, 10.12, 0.157], [3.21, 7.082, 1.359], [7.948, 5.829, 7.901], [8.885, 8.403, 8.06], [8.322, 1.814, 0.034], [9.432, 0.643, 8.428], [5.942, 5.546, 2.346], [6.503, 8.491, 3.237], [0.189, 0.118, 3.418], [6.256, 0.631, 8.34], [0.653, 0.513, 6.267], [5.414, 3.748, 0.116]], "Sn": [[1.784, 7.995, 7.897], [6.664, 5.398, 0.557], [7.266, 8.954, 1.414], [5.828, 2.246, 9.492], [1.402, 10.382, 10.229], [4.696, 8.937, 4.132], [10.229, 1.314, 4.867]], "Zn": [[1.927, 5.436, 1.56], [3.909, 6.398, 6.087], [2.265, 2.479, 10.478], [9.825, 10.175, 2.18], [4.251, 0.05, 1.451], [1.044, 4.875, 6.421], [2.706, 3.812, 4.423], [6.498, 4.708, 6.982], [3.209, 2.189, 7.057], [8.588, 4.306, 8.915], [9.86, 8.404, 9.76], [2.034, 8.5, 2.205], [1.125, 7.147, 4.642], [4.647, 9.65, 7.295], [5.975, 10.201, 9.838], [7.052, 1.371, 1.489], [1.997, 10.03, 5.593], [10.126, 9.889, 7.067], [4.186, 6.196, 2.809], [7.599, 9.453, 4.939]]}}, "structure_relaxed_by_dft": {"cubic_cell_side_angstrom": 10.823, "positions_angstrom": {"Ga": [[8.956, 0.248, 10.145], [4.507, 3.252, 1.755], [4.791, 0.941, 5.089]], "In": [[7.148, 7.495, 8.926], [4.081, 7.824, 10.393], [9.844, 6.574, 1.615], [9.83, 3.141, 0.541], [0.798, 5.365, 9.527], [0.19, 2.058, 7.868], [7.812, 1.312, 7.06], [7.094, 6.457, 3.962], [10.164, 4.295, 3.677], [1.55, 1.372, 2.436], [7.119, 3.065, 4.167], [3.928, 4.842, 9.138], [9.41, 6.834, 6.625]], "O": [[7.798, 9.639, 10.324], [1.692, 1.182, 9.135], [6.496, 1.611, 5.466], [0.484, 9.303, 8.652], [0.922, 2.754, 4.03], [5.569, 0.926, 0.158], [8.852, 10.723, 5.638], [5.448, 8.622, 8.746], [7.913, 10.692, 2.222], [0.857, 6.993, 2.686], [2.649, 6.602, 9.12], [0.643, 8.454, 6.087], [9.047, 2.478, 3.527], [4.509, 0.029, 3.419], [2.348, 4.404, 10.578], [4.023, 2.721, 8.823], [5.426, 6.168, 9.961], [3.556, 0.25, 6.427], [0.09, 4.574, 1.668], [9.068, 8.38, 2.175], [3.886, 2.581, 5.209], [8.581, 5.441, 2.831], [4.705, 5.183, 7.28], [2.899, 9.265, 9.434], [7.545, 7.191, 0.273], [10.663, 6.876, 10.569], [7.106, 3.178, 8.228], [4.869, 6.927, 4.467], [9.507, 2.551, 6.353], [5.269, 9.184, 0.801], [7.089, 4.771, 5.203], [5.991, 2.559, 2.564], [8.114, 7.66, 5.293], [2.654, 8.862, 4.039], [1.704, 3.444, 7.406], [3.312, 4.397, 2.603], [10.365, 3.65, 9.292], [10.465, 5.584, 5.249], [5.729, 9.755, 5.601], [2.22, 10.218, 1.267], [2.368, 5.618, 5.125], [3.287, 1.896, 1.355], [8.339, 4.575, 0.015], [3.359, 8.191, 6.686], [0.428, 6.34, 7.716], [0.563, 1.798, 0.686], [10.351, 10.079, 0.156], [3.206, 7.063, 1.353], [7.935, 5.823, 7.894], [8.875, 8.39, 8.042], [8.277, 1.804, 0.022], [9.417, 0.645, 8.408], [5.914, 5.525, 2.354], [6.487, 8.491, 3.237], [0.209, 0.107, 3.424], [6.235, 0.615, 8.314], [0.651, 0.539, 6.26], [5.409, 3.734, 0.117]], "Sn": [[1.787, 7.982, 7.866], [6.65, 5.377, 0.569], [7.259, 8.933, 1.417], [5.83, 2.23, 9.483], [1.408, 10.373, 10.198], [4.675, 8.928, 4.121], [10.211, 1.322, 4.85]], "Zn": [[1.909, 5.434, 1.556], [3.911, 6.381, 6.078], [2.262, 2.478, 10.46], [9.832, 10.132, 2.19], [4.236, 0.039, 1.44], [1.054, 4.876, 6.397], [2.701, 3.801, 4.42], [6.488, 4.69, 6.986], [3.213, 2.191, 7.061], [8.579, 4.298, 8.897], [9.861, 8.387, 9.743], [2.011, 8.483, 2.18], [1.132, 7.152, 4.614], [4.644, 9.642, 7.294], [5.942, 10.172, 9.822], [7.034, 1.36, 1.51], [1.981, 10.028, 5.574], [10.103, 9.868, 7.048], [4.155, 6.18, 2.828], [7.59, 9.457, 4.902]]}}, "run_times": ["r²SCAN response to a field in our DFT code, 4 runs (99 to 101 atoms): 30 to 40 s each on one H100."]}